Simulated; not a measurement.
{"formula": "Zr4AgIn3", "space_group": "I4/mmm", "property": "plasma frequency and Fermi velocity", "method": {"name": "r²SCAN", "program": "The DFT code and BoltzTraP2 26.3.1", "known_error": "In our tests on 28 metals, its plasma frequencies missed the measured ones by 13% in the median and were mostly too high, most of all in the magnets Fe and FeSn, at 1.7 and 2.6 times the measured."}, "notes": ["BoltzTraP2 interpolated the bands from 712 irreducible k-points. The sums over the Fermi surface are at 300 K, without spin–orbit coupling. The plasma frequency is Drude's, unscreened. All electrons are taken to have one mean free path λ, which isn't calculated. Correlations that make electrons heavier are left out."], "structure": {"cell": {"a": 4.433, "c": 17.408}, "sites": [["Zr", "8g", 0, 0.5, 0.1232], ["Ag", "2a", 0, 0, 0], ["In", "2b", 0, 0, 0.5], ["In", "4e", 0, 0, 0.2497]], "relaxed_in": "r²SCAN", "starting_structure": "a calculated one from the Alexandria database"}, "values": {"plasma_frequency_eV": 3.89, "rms_fermi_velocity_1e5_m_per_s": 3.82, "resistivity_times_mean_free_path_1e-16_ohm_m2": 13.5, "lowest_plasma_frequency_eV": 2.78, "highest_plasma_frequency_eV": 4.33, "resistivity_times_mean_free_path_along_best_axis_1e-16_ohm_m2": 10.7, "resistivity_times_mean_free_path_along_worst_axis_1e-16_ohm_m2": 28.3}, "ground_state": {"method": "r²SCAN", "program": "dft", "energy_above_hull_meV_per_atom": 25, "magnetic_order": "none"}, "notes_on_the_results": {"notes": ["The plasma frequency is 4.33 eV in the ab plane and 2.78 along c, with a root mean square of 3.89. On their own k-mesh, these sums have 0.85 states per eV and atom at the Fermi level.", "The resistivity times λ is 10.7 × 10⁻¹⁶ Ω m² in the ab plane and 28.3 along c, with a harmonic mean of 13.5."]}, "run_times": {"this_property": ["r²SCAN single point with band energies, 2 runs (8 atoms, 243 k-points): 18 s (bands at 60 k-points) and 22 s (bands at 108 k-points) on 4 vCPUs (AMD EPYC).", "r²SCAN single point with band energies, 5 runs (8 atoms, 243 k-points): from 10 s (bands at 320 k-points) to 16 s (bands at 712 k-points) on 16 vCPUs (AMD EPYC), summing to 59 s.", "BoltzTraP2, band interpolation and Boltzmann transport, 4 runs (8 atoms, 8 bands): from 3 s (60 irreducible k-points) to 7 s (712 irreducible k-points) on 4 vCPUs (AMD EPYC), summing to 20 s.", "Together these used 20 vCPU-minutes."]}}